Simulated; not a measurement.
{"formula": "Ti8FeAg3", "space_group": "P4/mmm", "property": "Bader charges", "method": {"name": "r²SCAN, with Bader's analysis of the density", "program": "our DFT code", "known_error": "In our tests on over 100 crystals, our DFT code's and VASP's mean charges of an element differed by 0.01 e in the median, and by about 0.3 e at most, in perchlorates, where our DFT code's match a calculation with all the electrons."}, "notes": ["Sites are numbered by element in the order of the structure's list, and are given only where an element's atoms differ by 0.05 e or more.", "A Bader charge is not an oxidation state: in a salt it's usually smaller, and in an alloy it also counts how the atoms share the space.", "Our own script averages the atoms' charges, and gives any maximum of the density on a bond between two like atoms of a non-metal or metalloid to those atoms.", "Electrons between the atoms, as in an electride, count as an atom's unless the density has a maximum there.", "The remaining notes are on the crystal's structure and ground state.", "r²SCAN puts the magnetic metals Cr, Fe and Co too low in energy beside many of their compounds, so one that has been made can seem unstable, most of all where that element is among its competing phases."], "values": {"mean_charges_e": {"Ti": 0.64, "Fe": -1.53, "Ag": -1.0}, "charges_of_unlike_sites_e": {"Ti1": 0.35, "Ti2": 0.66, "Ti3": 0.9, "Ti4": 0.66}, "mean_basin_volumes_Å3": {"Ti": 13.7, "Fe": 17.5, "Ag": 21.9}, "electrons_outside_the_atoms_per_formula_unit": 0.63}, "structure": {"cell": {"a": 2.946, "c": 22.587}, "sites": [["Ti", "2g", 0, 0, 0.1481], ["Ti", "2g", 0, 0, 0.3278], ["Ti", "2h", 0.5, 0.5, 0.065], ["Ti", "2h", 0.5, 0.5, 0.41], ["Fe", "1a", 0, 0, 0], ["Ag", "1b", 0, 0, 0.5], ["Ag", "2h", 0.5, 0.5, 0.238]], "relaxed_in": "r²SCAN", "starting_structure": "a guess, made by putting other elements into another crystal's structure, and relaxing or resizing it with learned potentials"}, "ground_state": {"method": "r²SCAN", "program": "our DFT code", "energy_above_hull_meV_per_atom": 11, "magnetic_order": "none"}, "notes_on_the_results": {"notes": ["The density has maxima away from the nuclei, whose 0.63 electrons per formula unit belong to no atom."]}, "run_times": {"this_property": ["Our DFT code, r²SCAN single point with Bader charges (12 atoms, 576 k-points): 87 s on 4 vCPUs (Intel Xeon)."]}}